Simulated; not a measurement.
{"formula": "Pt2ZrO6", "space_group": "P-31m", "property": "effective masses", "method": {"name": "r²SCAN without spin–orbit coupling or phonons, as the bare bands' conductivity masses, averaged over each edge's carriers at 300 K", "program": "The DFT code and BoltzTraP2 26.3.1"}, "notes": ["A carrier's mass is the harmonic mean over directions.", "The distance to the next band is the least at one k-point, among the states within 0.1 eV of the edge.", "Spin–orbit coupling on its heavy atoms can change the masses markedly.", "Coordinates of k are in the reciprocal axes of the conventional cell.", "The remaining notes are on the crystal's structure and ground state.", "In our tests on compounds of Rh, Ir, Pd, Pt or Au with oxygen or a halogen, the gap in r²SCAN was typically 30 to 50% narrower than HSE06's, which may itself be too wide.", "With spin–orbit coupling a gap in r²SCAN is usually too narrow, so it needn't be nearer the real one than the gap without."], "caution": "Some of these results are doubtful; see the notes after them.", "structure": {"cell": {"a": 5.198, "c": 4.426}, "sites": [["Pt", "2c", "1/3", "2/3", 0], ["Zr", "1b", 0, 0, 0.5], ["O", "6k", 0.3406, 0, 0.2365]], "relaxed_in": "r²SCAN", "starting_structure": "a calculated one from the Alexandria database"}, "values": {"electron_mass_mₑ": 1.0, "electron_masses_by_direction_mₑ": {"in the ab plane": 1.3, "along c": 0.69}, "electron_density_of_states_mass_mₑ": 2.2, "effective_density_of_conduction_states_at_300_K_per_cm3": 8.5e+19, "conduction_bottom_at": "Γ", "distance_to_the_next_conduction_band_eV": 0.0, "hole_mass_mₑ": 3.6, "hole_masses_by_direction_mₑ": {"in the ab plane": 4.4, "along c": 2.7}, "hole_density_of_states_mass_mₑ": 12, "effective_density_of_valence_states_at_300_K_per_cm3": 1.1e+21, "valence_top_at": "near k = (0.46, −0.21, 0.37)", "distance_to_the_next_valence_band_eV": 0.0}, "ground_state": {"method": "r²SCAN", "program": "dft", "energy_above_hull_meV_per_atom": 68, "magnetic_order": "none"}, "notes_on_the_results": {"notes": ["Two bands meet at the conduction bottom, to within 5 meV.", "With spin–orbit coupling the valence top is at Γ, so the holes' masses may differ from these."], "on_the_method": {"known_error": "We have no test on bands as narrow as its holes', whose masses depend strongly on the functional, and whose real carriers often hop as small polarons."}}, "run_times": {"this_property": ["r²SCAN single point with band energies, 2 runs (9 atoms, 96 k-points): 5 s (bands at 1 k-point) and 8 s (bands at 80 k-points) on 4 vCPUs (AMD EPYC).", "r²SCAN single point with band energies, 4 runs (9 atoms, 96 k-points): from 5 s (bands at 254 k-points) to 8 s (bands at 320 k-points) on 16 vCPUs (AMD EPYC), summing to 26 s.", "BoltzTraP2, band interpolation and Boltzmann transport (9 atoms, 5 bands, 571 irreducible k-points): 14 s on 4 vCPUs (Intel Xeon).", "Together these used 8.7 vCPU-minutes."]}}